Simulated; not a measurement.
{"material": "amorphous SiO₂/largely crystalline HfO₂ with an oxide layer of 50% Ba and 50% Mg, at 10.9×10¹⁴ cations/cm²", "family": "thinner and thicker dipole layers between amorphous silica and largely crystalline hafnia", "design": {"dopant": "Ba", "codopant": "Mg", "share": 50, "cations": 12}, "added_cations_1e14_per_cm2": {"Ba": 5.44, "Mg": 5.44}, "method": "Learned potentials made this structure. NEP89 quenched the two films, and PET-MAD relaxed them, and then, with every mass set to 25 u, melted the middle of the stack at 5000 K, held it at 3200 K for 4.5 ps, cooled it to 1400 K in 9 ps and then to 100 K, and relaxed it. r²SCAN at 500 eV (PAW, Γ point, dipole correction) then relaxed it for up to 12 steps, towards 0.12 eV/Å. Atoms tagged 0 stayed where the potentials put them, and those tagged 2 moved as one body. The undoped stacks' and crystalline oxides' values were calculated beforehand in the DFT code, with the same PAW files. A threshold shift is the vacuum step of a blank, which is the same stack with a layer of HfO₂, less this stack's. The blank's layer has as many cations as this one. What HSE06 adds to the blank is taken from a blank with eight. No cell was tested for whether bonds still join the silica to the hafnia.", "check_against_measurements": "At this dose the method failed its check. With La, Al and Y, mean shifts from the blank were 0.37 V off, where predicting no shift gives 0.29, though the three came out in the measured order. From the stack with no layer, which wasn't the check's zero, they were 0.20 V off. The measured values were interpolated or scaled from other doses, and the other elements and quantities are unchecked at this one. No measured shift was compared for Ba. Measured with Mg alone, in other stacks: −0.2 V (Ritzenthaler et al., ICICDT 2015) and −0.5 V (Sato et al., VLSI Symposium 2008), both at unknown doses.", "limits": "There is no silicon channel, gate metal or fixed charge, and the layer was put at the interface by hand. The potentials have no explicit long-range electrostatics. PET-MAD's energies favour large dipoles more than r²SCAN's do, so it probably exaggerates differences between layers. The slab's free faces can set its gap. The melt's height is fixed by an assumed volume for each oxide, which the added thickness mostly repeats.", "note": "This is one small glass. Its step scatters from glass to glass by 0.6 to 1.2 V, depending on the layer, so only the mean of many is a prediction. A state's shares are as the DFT code divides it among the atoms, and another division would give other shares.", "zero_of_the_shifts": "The blank only adds HfO₂ to HfO₂, which should shift nothing, yet its vacuum step lies 0.41 ± 0.05 V from that of the stack with no layer, for an unknown cause. So the zero of these shifts is unsure by about that much, and those from the blank were mostly more negative than the measured ones.", "threshold_shift_of_all_cells_V": {"mean": -1.386, "standard_error": 0.094, "cells": 127, "mean_from_the_stack_with_no_layer": -0.976}, "r2SCAN": {"vacuum_step_hafnia_less_silica_eV": 0.524, "slab_gap_eV": 3.062, "highest_filled_state_shares": {"O": 0.91, "Si": 0.0, "Hf": 0.0, "Mg": 0.02, "Ba": 0.07}, "lowest_empty_state_shares": {"O": 0.66, "Si": 0.19, "Hf": 0.01, "Mg": 0.02, "Ba": 0.11}, "threshold_shift_V": -2.251, "largest_force_left_eV_per_angstrom": 0.052, "dopants": {"Ba": {"effective_coordination_number": 5.16, "oxygen_bond_angstrom": 2.673, "share_of_its_oxygens_on_Si": 0.81, "share_of_its_oxygens_on_Hf": 0.23}, "Mg": {"effective_coordination_number": 4.43, "oxygen_bond_angstrom": 2.011, "share_of_its_oxygens_on_Si": 0.59, "share_of_its_oxygens_on_Hf": 0.36}}, "Si_O_Si_bridges": 38, "oxygens_on_one_Si": 19, "O_O_bonds": 0}, "structure_from_the_learned_potentials": {"cell_angstrom": [10.5, 10.5, 30.0], "elements": "O O O Si O Si Si Si Si O O O Si O O Si O O Si O Si O O Si O Si O Si O Si O O O O O Si O O Si O Si O O O O O O Si O O O O O O O Si O Si Si Si Si O Si O O O O O Si O O O O Hf O Hf Hf O O O O O O O O O Hf Hf O O O Hf O Hf O O O O Hf O Hf O O O Hf O Hf Hf O O O O Hf Hf Hf O Hf Hf O Hf O O O Hf Hf Hf O O O Hf O Hf O O O O O O O O Hf O O O O Mg O O O O Ba Ba Mg O Mg Mg O Mg O O Ba O O Ba Ba Mg O Ba", "tags": "101001111001011111000011000010001111110101010010000100011110101101010100221221221222211121211122222122112111212212211112111122121221112121111222111111111111111111111111", "positions_angstrom": [[5.24, 6.86, 8.988], [8.64, 5.703, 7.604], [2.099, 9.892, 9.474], [5.654, 4.928, 6.794], [6.681, 10.021, 8.904], [5.824, 0.871, 9.2], [9.742, 2.136, 13.14], [3.188, 10.314, 16.267], [1.712, 4.925, 9.312], [6.353, 4.644, 8.241], [8.553, 8.902, 7.486], [9.929, 1.14, 14.375], [1.719, 0.686, 8.585], [9.764, 9.572, 12.582], [0.584, 2.158, 12.208], [8.574, 7.858, 15.798], [4.437, 0.369, 9.846], [9.648, 9.085, 15.576], [2.967, 1.622, 6.016], [2.766, 3.223, 5.705], [8.082, 9.222, 8.983], [2.188, 3.916, 8.074], [7.904, 7.711, 9.679], [1.581, 2.694, 11.042], [8.873, 7.211, 5.457], [7.969, 4.474, 8.451], [9.904, 9.843, 5.445], [2.728, 4.519, 6.659], [8.454, 1.334, 12.095], [0.227, 0.651, 5.986], [0.451, 7.987, 6.827], [4.494, 1.259, 5.523], [5.995, 0.962, 13.035], [9.014, 10.091, 9.994], [8.128, 4.925, 9.996], [3.711, 7.146, 9.197], [1.383, 1.765, 9.731], [7.168, 9.369, 11.705], [8.563, 2.838, 6.063], [3.079, 2.901, 11.536], [8.208, 5.837, 6.034], [6.489, 1.81, 10.352], [2.876, 1.287, 7.61], [1.855, 8.517, 13.76], [8.455, 3.114, 7.677], [5.592, 3.574, 5.929], [3.767, 10.076, 14.704], [9.53, 8.482, 6.273], [0.432, 0.506, 7.602], [6.58, 5.996, 5.986], [1.726, 0.815, 5.324], [2.994, 5.804, 9.882], [4.114, 5.325, 6.92], [0.811, 6.047, 8.613], [7.326, 1.817, 5.648], [8.648, 10.044, 11.617], [3.886, 8.337, 10.353], [3.34, 9.871, 10.525], [8.15, 6.42, 10.835], [1.43, 6.865, 7.361], [3.33, 9.061, 13.447], [1.761, 5.754, 6.21], [6.799, 1.884, 12.024], [1.007, 4.163, 10.518], [8.563, 4.352, 5.378], [3.148, 10.136, 12.097], [5.712, 1.647, 7.762], [6.668, 6.582, 11.594], [5.797, 2.002, 6.191], [9.331, 6.476, 11.841], [2.737, 7.598, 7.991], [9.898, 2.016, 5.682], [8.132, 3.004, 22.863], [9.606, 10.003, 24.247], [4.231, 4.749, 20.84], [9.608, 3.003, 24.247], [1.768, 8.253, 23.144], [6.704, 8.187, 21.024], [0.402, 4.751, 24.615], [2.882, 6.503, 22.86], [4.071, 3.206, 18.744], [5.603, 6.505, 22.666], [8.461, 1.255, 24.676], [3.209, 4.753, 24.674], [8.13, 6.506, 22.863], [6.878, 9.957, 19.167], [5.346, 3.02, 20.553], [2.525, 8.133, 18.789], [0.401, 8.254, 24.618], [9.488, 4.75, 20.866], [5.602, 10.004, 22.666], [5.491, 10.024, 20.598], [1.604, 0.189, 16.063], [0.097, 6.526, 20.52], [0.355, 3.003, 22.659], [5.65, 1.253, 24.622], [2.884, 3.004, 22.859], [8.461, 8.256, 24.676], [4.356, 3.002, 24.25], [1.04, 4.854, 16.057], [7.019, 1.255, 23.151], [3.208, 1.254, 24.673], [4.25, 8.51, 20.242], [3.806, 6.414, 18.95], [7.02, 4.754, 23.149], [1.485, 1.292, 21.063], [5.208, 6.627, 20.487], [0.229, 10.076, 20.444], [0.352, 10.002, 22.66], [6.774, 4.676, 21.065], [0.353, 6.504, 22.661], [8.462, 4.756, 24.675], [7.904, 8.12, 19.167], [7.017, 8.255, 23.153], [1.771, 4.752, 23.144], [9.491, 1.237, 20.713], [2.75, 4.688, 19.415], [5.434, 2.521, 17.3], [1.529, 4.699, 21.065], [4.352, 10.003, 24.25], [1.492, 8.155, 20.84], [6.605, 3.23, 18.963], [1.321, 6.093, 18.987], [8.023, 4.757, 19.486], [1.77, 1.254, 23.143], [9.606, 6.504, 24.247], [9.479, 8.336, 20.455], [5.65, 4.753, 24.62], [5.589, 3.518, 15.686], [4.353, 6.502, 24.25], [5.605, 3.003, 22.665], [8.055, 1.23, 19.164], [9.165, 3.075, 18.912], [6.814, 1.376, 20.954], [3.208, 8.253, 24.672], [7.846, 8.264, 17.186], [0.401, 1.254, 24.615], [4.356, 1.164, 20.303], [6.684, 6.426, 19.135], [1.686, 10.134, 19.036], [0.114, 2.963, 20.554], [2.88, 10.004, 22.86], [8.13, 10.004, 22.863], [5.649, 8.253, 24.625], [7.432, 7.898, 14.629], [5.993, 8.08, 10.366], [4.55, 8.088, 13.129], [9.304, 3.573, 13.628], [9.213, 6.335, 18.85], [7.142, 1.434, 17.273], [5.17, 4.475, 10.627], [0.556, 6.1, 13.781], [0.354, 9.818, 14.195], [9.508, 10.374, 18.596], [0.283, 9.7, 17.208], [2.632, 1.376, 19.422], [6.548, 3.408, 12.409], [6.451, 8.069, 13.037], [1.042, 7.998, 17.489], [9.273, 6.408, 15.787], [7.338, 4.975, 14.358], [1.465, 3.005, 19.024], [3.548, 9.145, 17.306], [0.253, 2.731, 16.583], [3.955, 2.182, 13.906], [0.258, 6.236, 17.213], [4.028, 1.19, 16.662], [7.444, 0.147, 15.153]]}, "structure_after_r2SCAN": {"cell_angstrom": [10.5, 10.5, 30.0], "elements": "O O O Si O Si Si Si Si O O O Si O O Si O O Si O Si O O Si O Si O Si O Si O O O O O Si O O Si O Si O O O O O O Si O O O O O O O Si O Si Si Si Si O Si O O O O O Si O O O O Hf O Hf Hf O O O O O O O O O Hf Hf O O O Hf O Hf O O O O Hf O Hf O O O Hf O Hf Hf O O O O Hf Hf Hf O Hf Hf O Hf O O O Hf Hf Hf O O O Hf O Hf O O O O O O O O Hf O O O O Mg O O O O Ba Ba Mg O Mg Mg O Mg O O Ba O O Ba Ba Mg O Ba", "tags": "101001111001011111000011000010001111110101010010000100011110101101010100221221221222211121211122222122112111212212211112111122121221112121111222111111111111111111111111", "positions_angstrom": [[5.263, 6.832, 8.948], [8.64, 5.703, 7.604], [2.098, 9.884, 9.447], [5.654, 4.928, 6.794], [6.681, 10.021, 8.904], [5.836, 0.873, 9.191], [9.774, 2.034, 13.112], [3.263, 10.022, 16.082], [1.718, 4.928, 9.312], [6.353, 4.644, 8.241], [8.553, 8.902, 7.486], [9.978, 0.996, 14.304], [1.719, 0.686, 8.585], [9.969, 9.581, 12.411], [0.628, 2.127, 12.196], [8.683, 7.646, 15.62], [4.434, 0.405, 9.826], [9.731, 8.87, 15.359], [2.967, 1.622, 6.016], [2.766, 3.223, 5.705], [8.082, 9.222, 8.983], [2.188, 3.916, 8.074], [7.916, 7.7, 9.638], [1.593, 2.697, 11.032], [8.873, 7.211, 5.457], [7.969, 4.474, 8.451], [9.904, 9.843, 5.445], [2.728, 4.519, 6.659], [8.503, 1.278, 12.051], [0.227, 0.651, 5.986], [0.451, 7.987, 6.827], [4.494, 1.259, 5.523], [6.021, 0.896, 12.922], [9.047, 10.106, 9.927], [8.18, 4.891, 9.982], [3.736, 7.126, 9.16], [1.396, 1.772, 9.722], [7.302, 9.301, 11.702], [8.563, 2.838, 6.063], [3.09, 2.936, 11.521], [8.208, 5.837, 6.034], [6.546, 1.808, 10.308], [2.876, 1.287, 7.61], [1.971, 8.294, 13.575], [8.455, 3.114, 7.677], [5.592, 3.574, 5.929], [3.933, 9.8, 14.558], [9.53, 8.482, 6.273], [0.432, 0.506, 7.602], [6.58, 5.996, 5.986], [1.726, 0.815, 5.324], [3.01, 5.801, 9.866], [4.114, 5.325, 6.92], [0.811, 6.047, 8.613], [7.326, 1.817, 5.648], [8.757, 10.013, 11.558], [3.924, 8.353, 10.254], [3.359, 9.862, 10.466], [8.222, 6.405, 10.777], [1.43, 6.865, 7.361], [3.425, 8.875, 13.275], [1.761, 5.754, 6.21], [6.854, 1.848, 11.977], [1.01, 4.165, 10.516], [8.563, 4.352, 5.378], [3.185, 10.076, 12.045], [5.712, 1.647, 7.762], [6.747, 6.508, 11.524], [5.797, 2.002, 6.191], [9.456, 6.498, 11.708], [2.737, 7.598, 7.991], [9.898, 2.016, 5.682], [8.112, 2.731, 22.613], [9.586, 9.73, 23.997], [4.213, 4.475, 20.607], [9.588, 2.73, 23.997], [1.749, 7.98, 22.894], [6.699, 7.902, 20.771], [0.382, 4.478, 24.365], [2.862, 6.23, 22.61], [4.076, 2.954, 18.511], [5.583, 6.232, 22.416], [8.441, 0.981, 24.426], [3.19, 4.48, 24.424], [8.11, 6.233, 22.614], [6.905, 9.686, 18.937], [5.34, 2.751, 20.325], [2.548, 7.845, 18.572], [0.381, 7.981, 24.368], [9.473, 4.484, 20.642], [5.582, 9.73, 22.416], [5.492, 9.749, 20.352], [1.69, -0.11, 15.785], [0.098, 6.259, 20.288], [0.335, 2.729, 22.409], [5.63, 0.98, 24.373], [2.864, 2.73, 22.609], [8.441, 7.982, 24.426], [4.336, 2.729, 24.0], [1.168, 4.607, 15.858], [6.999, 0.981, 22.901], [3.189, 0.981, 24.423], [4.256, 8.231, 20.009], [3.823, 6.137, 18.708], [7.001, 4.481, 22.9], [1.481, 1.022, 20.802], [5.22, 6.338, 20.245], [0.238, 9.824, 20.198], [0.333, 9.729, 22.41], [6.744, 4.429, 20.814], [0.333, 6.231, 22.411], [8.442, 4.483, 24.425], [7.908, 7.831, 18.957], [6.997, 7.982, 22.903], [1.751, 4.478, 22.894], [9.48, 0.978, 20.498], [2.756, 4.424, 19.182], [5.44, 2.256, 17.116], [1.51, 4.43, 20.81], [4.333, 9.73, 24.0], [1.492, 7.892, 20.581], [6.616, 2.962, 18.744], [1.332, 5.838, 18.76], [8.029, 4.486, 19.265], [1.75, 0.981, 22.894], [9.586, 6.231, 23.997], [9.486, 8.083, 20.209], [5.63, 4.48, 24.37], [5.545, 3.263, 15.511], [4.334, 6.229, 24.0], [5.585, 2.729, 22.416], [8.064, 0.955, 18.957], [9.178, 2.816, 18.67], [6.802, 1.104, 20.713], [3.188, 7.98, 24.422], [7.937, 8.056, 16.987], [0.381, 0.981, 24.365], [4.367, 0.886, 20.02], [6.682, 6.145, 18.867], [1.696, 9.868, 18.772], [0.112, 2.7, 20.317], [2.861, 9.73, 22.61], [8.11, 9.731, 22.613], [5.629, 7.98, 24.375], [7.51, 7.652, 14.488], [6.004, 8.017, 10.36], [4.647, 7.948, 12.819], [9.322, 3.459, 13.617], [9.22, 6.067, 18.63], [7.158, 1.19, 17.049], [5.196, 4.452, 10.664], [0.659, 5.856, 13.631], [0.496, 9.658, 14.072], [9.552, 10.162, 18.361], [0.361, 9.462, 17.018], [2.633, 1.102, 19.172], [6.631, 3.37, 12.366], [6.552, 7.928, 12.937], [1.093, 7.739, 17.233], [9.362, 6.186, 15.61], [7.328, 4.818, 14.401], [1.476, 2.739, 18.789], [3.62, 8.853, 17.109], [0.3, 2.506, 16.425], [3.913, 1.965, 13.832], [0.331, 5.974, 17.007], [4.038, 0.922, 16.5], [7.482, -0.093, 14.997]]}, "run_times": ["melt and quench of 2 cells with the learned potential PET-MAD, 64 runs (168 atoms): 2,081 to 5,093 s each on 4 vCPUs (AMD EPYC, Intel Xeon).", "r²SCAN relaxation, 127 runs (168 atoms): 87 to 958 s each on 16 vCPUs (AMD EPYC, Intel Xeon).", "HSE06 single point, 4 runs (168 atoms): 447 to 773 s each on 16 vCPUs (AMD EPYC, Intel Xeon)."]}